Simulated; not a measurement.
{"formula": "SnSe", "space_group": "Cmcm", "property": "dielectric response", "method": {"name": "r²SCAN perturbation theory for the field, and r²SCAN+rVV10 finite displacements for the vibrations, at 0 K", "program": "dft", "known_error": "In our tests against measurements, in r²SCAN, electronic permittivities of main-group and closed-shell compounds were typically 4% too high (65 crystals)."}, "notes": ["The indices and the reflectance, at normal incidence, hold well below the gap and above the vibrations, and the polarisability is by Clausius and Mossotti's relation. A single permittivity is a mean over directions, and the single index and the reflectance follow from the mean electronic permittivity. The principal indices are listed lowest first, and the birefringence is their spread.", "Tensors have x along a and y in the plane of a and b, and a Born tensor is that of the atom at its site's listed position, with a row for each direction of the field.", "The listed frequencies are harmonic, at Γ and transverse, with each degenerate set given once, and a negative one is imaginary. Stability away from Γ wasn't calculated.", "The values leave out spin–orbit coupling.", "The remaining notes are on the crystal's structure and ground state.", "A real form can lie above another if it is made at high pressure or temperature. DFT can also misrank two forms, as r²SCAN puts rutile above anatase, and hcp Co above bcc."], "caution": "Some of these results are doubtful; see the notes after them.", "structure": {"cell": {"a": 4.249, "b": 11.787, "c": 4.224}, "sites": [["Sn", "4c", 0, 0.1252, 0.25], ["Se", "4c", 0, 0.3547, 0.25]], "relaxed_in": "r²SCAN+rVV10", "starting_structure": "a calculated one from the Materials Project"}, "values": {"static_permittivity": null, "electronic_permittivity": 22.0, "ionic_permittivity": null, "refractive_index": 4.69, "principal_refractive_indices": [3.725, 4.954, 5.245], "birefringence": 1.521, "reflectance_below_the_gap": 0.42, "electronic_polarisability_Å3_per_formula_unit": 11.0, "static_permittivity_tensor": null, "electronic_permittivity_tensor": [[24.5, 0, 0], [0, 13.9, 0], [0, 0, 27.5]], "born_charges_e": [{"site": "Sn", "mean": 4.91, "tensor": [[5.75, 0, 0], [0, 3.06, 0], [0, 0, 5.92]]}, {"site": "Se", "mean": -4.91, "tensor": [[-5.75, 0, 0], [0, -3.06, 0], [0, 0, -5.92]]}], "infrared_active_frequencies_cm-1": [-66, -49, 157], "permittivity_that_each_adds": null, "other_optical_frequencies_cm-1": [-19, 29, 72, 104, 104, 170], "highest_polar_longitudinal_frequency_cm-1": 195}, "measured": ["Measured on SnSe (Pnma): electronic permittivity 16 (single crystal, along c, 295 K, far-infrared reflectance).", "Measured on SnSe (orthorhombic distorted rock salt, Pnma): refractive index 3.9 (300 K).", "Measured on SnSe (Pnma): refractive index 3.8 (at 589 nm)."], "ground_state": {"method": "r²SCAN+rVV10", "program": "dft", "energy_above_hull_meV_per_atom": 20, "magnetic_order": "none"}, "notes_on_the_results": {"notes": ["Light that passes straight through the layers has indices of 4.954 and 5.245, which differ by 0.292.", "The static permittivity is too unsure to count as a result. A vibration at Γ is imaginary, at 66i cm⁻¹, so in r²SCAN+rVV10 the crystal would distort, unless zero-point motion or heat holds it. The ions' response holds only at a minimum. Moving the atoms along the vibration at 66i cm⁻¹ would lower the space group to Cmc2_1. From the electrons and the real vibrations alone, the static permittivity would be 24.5 along a, 21.3 along b and 27.5 along c, with a mean of 24.4.", "The lowest optical vibration's kinetic energy is 60% Se and 40% Sn, and the highest one's 64% Se and 36% Sn.", "With so narrow a gap the electronic permittivity can be far off.", "The structure's symmetry forbids piezoelectricity.", "The remaining notes are on the crystal's structure and ground state.", "The crystal lies 20 meV per atom above another structure of this formula, one from the Materials Project in space group Pnma.", "In r²SCAN+rVV10, a gap as narrow as this crystal's is often half the real one, or less."]}, "run_times": {"this_property": ["r²SCAN+rVV10 finite-difference Γ-point phonons with their ground state (4 atoms, 420 k-points): 52 s on 16 vCPUs (AMD EPYC).", "r²SCAN DFPT permittivity and Born charges with their ground state (4 atoms, 420 k-points, 2,240-point k-mesh for the field's response in a reduced basis): 4.2 min on 16 vCPUs (AMD EPYC).", "Together these used 80 vCPU-minutes."]}}